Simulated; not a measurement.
{"formula": "GaAs", "space_group": "F-43m", "property": "a dopant's or impurity's charge states, levels and formation energy", "of": {"defect": "Hf on Ga's site"}, "series": ["Guests on Ga's site in GaAs (F-43m)", "Hf on Ga's site in different crystals"], "results": {"r²SCAN": {"method": {"name": "r²SCAN supercell at one k-point, searched from several starting structures in PBEsol, corrected for its size, and set against HSE06's band edges, with the energies of the states that are stable or nearly so from a larger supercell of 128 atoms at four k-points", "program": "VASP 6.6.1 for the supercells and the alignment of the band edges, and our DFT code for the host's permittivities, gap in HSE06 and competing phases, with our own scripts for the search, the relaxations and the size correction", "known_error": "As it's run here, against 33 measured levels of 4d and 5d metals on a site (21 in Si or Ge), this method was 0.18 eV off on average, or 14% of the gap (35% at worst), and mostly too high, where guessing mid-gap is 26% off. Any that it didn't find in the gap (5) count as at its edge. That passed our mark. As it's run here, 16 levels of single donors were 0.12 eV from measured ones on average, or 39% of their mean depth. It gave no value for 4 more, which may be the harder ones. The tests of the method as it's run here weren't blind: the calculation, and our rules for which values count, were refined after results on those cases had been seen, though nothing was fitted to them. With earlier builds and no larger supercell, a blind test missed our pass mark on 20 donors, whose depths were 0.15 eV from measured ones on average (75% of the mean depth). Formation energies were checked only for 8 interstitial 3d metals in Si, and were 0.43 eV (16%) from measured ones on average, and mostly too low.", "formation_energies": "They are VASP's, all raised by 0.01 eV, which is our DFT code's difference from it on single points at a charge of +1, each with its own elements. That is because VASP's PAW files here are lighter."}, "values": {"host_band_gap_in_HSE06_eV": 1.36, "stable_charges": [1, 0], "transition_levels": [{"charges": "+1/0", "above_valence_band_eV": 1.27, "below_conduction_band_eV": 0.09}], "formation_energy_with_fermi_level_at_valence_band_top_eV": {"+1": 1.33, "0": 2.6, "-1": 4.37}, "formation_energy_with_fermi_level_in_mid_gap_eV": 2.01, "growth_for_these_energies": {"favours_the_defect": "most", "chemical_potentials_from_elements_at_0_K_eV": {"Hf": -2.08, "Ga": -0.68}, "in_equilibrium_with": ["solid HfAs from the Materials Project"]}, "unpaired_electrons": {"+1": 0, "0": 1}}, "bader_charges": {"method": "Bader's partition of r²SCAN's density in our DFT code, on VASP's structures and spins, in units of e. They are usually much smaller than formal charges.", "by_the_cell's_charge": {"+1": {"guest": 1.83, "atom_that_it_replaces": 0.77, "nearest_neighbours": [{"element": "As", "count": 4, "mean_charge": -0.99, "in_the_perfect_crystal": -0.77}]}, "0": {"guest": 1.65, "atom_that_it_replaces": 0.77, "nearest_neighbours": [{"element": "As", "count": 4, "mean_charge": -0.99, "in_the_perfect_crystal": -0.77}]}}}, "second_code": {"method": "Our DFT code repeated the stable states in r²SCAN as single points on VASP's structures and spins, with its own PAW files and its own energies of the elements. It then searched each for a lower electronic state, with the spin free and the atoms held. The structures, the band edges, any change in a larger supercell and any hydrogen-like estimate are taken from the first calculation, so those aren't checked.", "levels_above_valence_band": {"(+1/0)": {"VASP_eV": 1.27, "dft_eV": 1.27, "difference_as_percent_of_the_gap": -0.1}}, "formation_energy_from_the_elements_in_mid_gap": {"VASP_eV": 0.61, "dft_eV": 0.61, "difference_as_percent": 1.2}, "search_by_charge": {"+1": "It found no state more than 0.05 eV lower.", "0": "It found no state more than 0.05 eV lower."}}, "g0w0": {"method": "Our DFT code ran G₀W₀ from r²SCAN, without spin–orbit coupling, on the host's own cell, with a k-mesh of 4×4×4, and on the defect's closed shells, with the supercell's 54 sites and one k-point. A closed shell's quasiparticle gives the level with the atoms held, and our own code corrects that for the cell's size, taking its charge as a point. VASP's energy of the relaxation that follows is added where an electron leaves, and subtracted where one arrives. A level that takes several electrons at once is the mean of its steps. These levels weren't converged in the cell's size or checked against measurements, and a d or f level can depend strongly on the functional from which G₀W₀ starts.", "host's_gap_eV": 1.41, "levels": {"(+1/0)": {"r²SCAN's_level_as_percent_of_HSE06's_gap": 94, "G₀W₀'s_level_above_its_valence_band_eV": 1.43, "as_percent_of_its_gap": 101, "steps": [{"from_charge": 1, "to_charge": 0, "G₀W₀'s_level_with_the_atoms_held_eV": 1.55, "r²SCAN's_relaxation_energy_eV": 0.11, "change_in_a_larger_supercell_eV": -0.02}]}}}}, "HSE06": {"method": {"name": "HSE06 supercell at one k-point, with the atoms relaxed from where r²SCAN left them after a search in PBEsol, and corrected for its size, with r²SCAN's changes of energy in a larger supercell of 128 atoms at four k-points", "program": "Our DFT code, after the semilocal runs in VASP 6.6.1, with our own scripts for the search, the relaxations and the size correction", "known_error": "As it's run here, against 33 measured levels of 4d and 5d metals on a site (21 in Si or Ge), this method was 0.12 eV off on average, or 10% of the gap (32% at worst), and mostly too high, where guessing mid-gap is 26% off. Any that it didn't find in the gap (6) count as at its edge. That passed our mark. As it's run here, 19 levels of single donors were 0.10 eV from measured ones on average, or 32% of their mean depth. It gave no value for 1 more, which may be the harder ones. The tests of the method as it's run here weren't blind: the calculation, and our rules for which values count, were refined after results on those cases had been seen, though nothing was fitted to them. With an earlier build of VASP, no larger supercell and the atoms held, a blind test missed our pass mark on 20 donors, whose depths were 0.13 eV from measured ones on average (59% of the mean depth)."}, "values": {"host_band_gap_eV": 1.36, "stable_charges": [1, 0], "transition_levels": [{"charges": "+1/0", "above_valence_band_eV": 1.3, "below_conduction_band_eV": 0.06}]}}, "DD-RSH-CAM": {"method": {"name": "DD-RSH-CAM supercell at one k-point, with the atoms relaxed from where r²SCAN left them after a search in PBEsol, and corrected for its size, with r²SCAN's changes of energy in a larger supercell of 128 atoms at four k-points", "program": "Our DFT code, after the semilocal runs in VASP 6.6.1, with our own scripts for the search, the relaxations and the size correction", "known_error": "As it's run here, against 31 measured levels of 4d and 5d metals on a site (21 in Si or Ge), this method was 0.17 eV off on average, or 13% of the gap (32% at worst), and mostly too high, where guessing mid-gap is 25% off. Any that it didn't find in the gap (6) count as at its edge. That passed our mark. It gave no value for 2 more. As it's run here, 20 levels of single donors were 0.15 eV from measured ones on average, or 50% of their mean depth, and mostly too deep. The tests of the method as it's run here weren't blind: the calculation, and our rules for which values count, were refined after results on those cases had been seen, though nothing was fitted to them. With an earlier build of VASP, no larger supercell and the atoms held, a blind test missed our pass mark on 17 donors, whose depths were 0.19 eV from measured ones on average (79% of the mean depth)."}, "values": {"host_band_gap_eV": 1.57, "stable_charges": [1, 0], "transition_levels": [{"charges": "+1/0", "above_valence_band_eV": 1.33, "below_conduction_band_eV": 0.24}], "capture_of_a_carrier": {"check_of_the_relaxation_energy": {"method": "r²SCAN in VASP, on its own structures, corrected for each cell's size", "in_the_first_supercell_at_one_k_point_eV": 0.11, "in_128_atoms_with_four_k_points_eV": 0.08}, "charge_before": 0, "captures": "hole", "zero_phonon_line_eV": 1.33, "relaxation_energy_eV": 0.12, "mean_phonon_energy_meV": 23, "huang_rhys_factor": 5.4, "classical_barrier_to_nonradiative_capture_eV": 2.93, "emission_peak_if_radiative_eV": 1.21, "emission_width_at_300_K_eV": 0.19}}}}, "formation_energy_from_the_elements_in_mid_gap": {"about": "The guest comes from its element at 0 K, and any atom that it replaces returns to its own, so no compound limits their chemical potentials. The Fermi level is in the middle of HSE06's gap, and each method has its own lowest charge there. The elements have r²SCAN's structures and magnetic orders in each method, but for weak moments and moves worth under 0.05 eV, and any change that r²SCAN found in a larger supercell is added in each. Unless it's noted otherwise, the r²SCAN and rev-vdW-DF2 values are VASP's, shifted by our DFT code's difference from it on single points in r²SCAN. The HSE06 value comes from the same code and supercells as its levels, with no dispersion forces. The rev-vdW-DF2 value comes from single points in VASP on r²SCAN's structures and spins, at each charge within 0.5 eV of the lowest in r²SCAN. HSE06's and rev-vdW-DF2's formation energies haven't been checked against measurements. HSE06's value rests on elemental Hf, and a hybrid is poorly suited to a metal with partly filled d bands.", "r²SCAN": {"program": "VASP, shifted towards our DFT code", "charge": 1, "energy_eV": 0.61}, "HSE06": {"program": "our DFT code", "charge": 1, "energy_eV": 0.74, "by_charge_with_fermi_level_at_valence_band_top_eV": {"+1": 0.06, "0": 1.36}}, "rev-vdW-DF2": {"program": "VASP, shifted towards our DFT code", "charge": 1, "energy_eV": 0.86}, "agreement": {"on_the_sign": "they agree", "spread_eV": 0.25, "spread_as_percent_of_the_mean_size": 34}}, "explaining_quantities": {"about": "These are for the first supercell, and the charges that came out stable, except those whose energy is only an estimate. Each functional relaxes from the last one's structure, and stops once it's predicted to gain under 8 meV more (16 in r²SCAN, after its first step), so distances may be a few hundredths of an Å off its own minimum, or still the last one's. One k-point can split bonds that should be equal, by as much as 6% for a soft centre in a narrow gap, and so a splitting of that size doesn't show a real distortion. A guest's move off its site may be false too. Orbitals are Kohn–Sham ones at the supercell's one k-point, which misses the band edges, and count from that functional's own valence-band top with no correction for the cell's charge, so they aren't transition levels. The nearest atoms needn't all be bonded.", "host_band_edges_on_r²SCAN's_structure_with_the_mean_potentials_aligned": {"r²SCAN": {"valence_band_top_eV": 0.0, "conduction_band_bottom_eV": 0.93}, "HSE06": {"valence_band_top_eV": -0.17, "conduction_band_bottom_eV": 1.19}}, "host_static_permittivity_in_r²SCAN_principal_values": [13.6, 13.6, 13.6], "r²SCAN": {"moments_and_shares": "within VASP's atomic spheres", "nearest_atoms_of_the_replaced_atom_Å": {"As": [2.45, 2.45, 2.45, 2.45]}, "by_charge": {"+1": {"nearest_atoms_Å": {"As": [2.57, 2.57, 2.58, 2.58]}, "largest_move_of_a_host_atom_Å": 0.18, "the_cell's_moment_μB": 0, "highest_filled_orbital": {"eV": -0.25, "percent_on_the_guest": 3}, "lowest_empty_orbital": {"eV": 1.3, "percent_on_the_guest": 64}}, "0": {"nearest_atoms_Å": {"As": [2.56, 2.56, 2.58, 2.58]}, "guest_off_its_site_Å": 0.03, "largest_move_of_a_host_atom_Å": 0.12, "the_cell's_moment_μB": 1, "moment_on_the_guest_μB": 0.46, "highest_filled_orbital": {"eV": 1.18, "percent_on_the_guest": 62}, "lowest_empty_orbital": {"eV": 1.53, "percent_on_the_guest": 60}}}}, "HSE06": {"moments_and_shares": "Hirshfeld's and Voronoi's, in our DFT code", "nearest_atoms_of_the_replaced_atom_Å": {"As": [2.45, 2.45, 2.45, 2.45]}, "by_charge": {"+1": {"no_atom_moved_in_this_functional": true, "nearest_atoms_Å": {"As": [2.57, 2.57, 2.58, 2.58]}, "largest_move_of_a_host_atom_Å": 0.18, "the_cell's_moment_μB": 0, "highest_filled_orbital": {"eV": -0.32, "percent_on_the_guest": 2}, "lowest_empty_orbital": {"eV": 1.74, "percent_on_the_guest": 45}}, "0": {"no_atom_moved_in_this_functional": true, "nearest_atoms_Å": {"As": [2.56, 2.56, 2.58, 2.58]}, "guest_off_its_site_Å": 0.03, "largest_move_of_a_host_atom_Å": 0.12, "the_cell's_moment_μB": 1, "moment_on_the_guest_μB": 0.57, "highest_filled_orbital": {"eV": 1.15, "percent_on_the_guest": 48}, "lowest_empty_orbital": {"eV": 2.02, "percent_on_the_guest": 40}}}}, "DD-RSH-CAM": {"moments_and_shares": "Hirshfeld's and Voronoi's, in our DFT code", "nearest_atoms_of_the_replaced_atom_Å": {"As": [2.45, 2.45, 2.45, 2.45]}, "by_charge": {"+1": {"no_atom_moved_in_this_functional": true, "nearest_atoms_Å": {"As": [2.57, 2.57, 2.58, 2.58]}, "largest_move_of_a_host_atom_Å": 0.18, "the_cell's_moment_μB": 0, "highest_filled_orbital": {"eV": -0.3, "percent_on_the_guest": 2}, "lowest_empty_orbital": {"eV": 1.76, "percent_on_the_guest": 45}}, "0": {"no_atom_moved_in_this_functional": true, "nearest_atoms_Å": {"As": [2.56, 2.56, 2.58, 2.58]}, "guest_off_its_site_Å": 0.03, "largest_move_of_a_host_atom_Å": 0.12, "the_cell's_moment_μB": 1, "moment_on_the_guest_μB": 0.55, "highest_filled_orbital": {"eV": 1.18, "percent_on_the_guest": 47}, "lowest_empty_orbital": {"eV": 2.01, "percent_on_the_guest": 40}}}}}, "structure": {"host": {"relaxed_in": "r²SCAN", "relaxed_by": "our DFT code", "cell": {"a": 5.668}, "sites": [["Ga", "4a", 0, 0, 0], ["As", "4c", 0.25, 0.25, 0.25]], "starting_structure": "a measured one from the Crystallography Open Database"}, "defect_in_r²SCAN": {"supercell_vectors_Å": [[-8.502, 0.0, 8.502], [0.0, 8.502, 8.502], [-8.502, 8.502, 0.0]], "the_16_nearest_atoms_from_the_guest_by_charge_Å": {"+1": [["As", -1.55, -1.39, 1.49], ["As", 1.5, -1.39, -1.55], ["As", 1.43, 1.6, 1.43], ["As", -1.45, 1.57, -1.45], ["Ga", 2.86, -2.76, 0.0], ["Ga", -0.01, -2.76, 2.86], ["Ga", -2.91, -2.75, -0.05], ["Ga", -0.05, -2.76, -2.91], ["Ga", 2.84, 0.12, 2.84], ["Ga", -2.9, 0.16, 2.85], ["Ga", -2.88, 0.11, -2.87], ["Ga", 2.85, 0.16, -2.9], ["Ga", -0.05, 2.98, 2.83], ["Ga", 2.83, 2.98, -0.06], ["Ga", 0.0, 2.97, -2.87], ["Ga", -2.87, 2.97, 0.01]], "0": [["As", 1.48, -1.48, -1.47], ["As", -1.5, -1.47, 1.46], ["As", 1.47, 1.51, 1.49], ["As", -1.48, 1.5, -1.49], ["Ga", 0.0, -2.83, 2.84], ["Ga", -0.03, -2.83, -2.85], ["Ga", 2.84, 0.0, -2.85], ["Ga", -2.86, 0.01, 2.84], ["Ga", 2.84, 2.87, -0.02], ["Ga", 2.86, -2.85, 0.0], ["Ga", 2.86, 0.02, 2.86], ["Ga", -2.88, -2.85, -0.01], ["Ga", -2.86, 2.87, 0.0], ["Ga", -0.03, 2.88, 2.86], ["Ga", -2.88, 0.02, -2.86], ["Ga", 0.0, 2.88, -2.87]]}}}, "notes": {"on all the methods": ["Charges from +1 to −3 were calculated, in a supercell of 54 atoms whose images lie 12.0 Å apart. There, at one mean-value k-point, away from Γ, VASP relaxed 39 defect structures with PBEsol, and then, with r²SCAN, the best at each charge that the defect held. A relaxation stops, often at its first step in the second functional, once it is predicted to gain under 4 meV more in the first or 8 meV in the second (16 after its first step), and that gain is counted. One that runs out of steps may have up to 50 meV left. The size correction (after Kumagai and Oba) uses a static permittivity of 13.6. Of the structures in PBEsol, 12 began from random distortions, at charges of +1, 0 and −1. Where PBEsol left other forms near the best there, the lowest few were relaxed in r²SCAN too. Last, three in PBEsol began from the best structure of a nearby charge. That stage found no clearly lower state that is counted.", "Only the nearest neighbours are listed, so longer bonds may be left out.", "Every value leaves out spin–orbit coupling, which in r²SCAN narrows the host's gap by 0.11 eV (11%). It is strong in the 5d shell of Hf, so any level or spin that involves that shell is less sure.", "The host was relaxed with its symmetry kept. On a coarser k-mesh that both codes took, VASP's gap with the supercell's PAW files differs from our DFT code's in HSE06 by −0.016 eV (−1.2%), and in DD-RSH-CAM by −0.075 eV (−4.7%). The conduction-band bottom is set by our DFT code's gap, so depths below it from VASP's cells would change by as much against VASP's own.", "DD-RSH-CAM's share of exact exchange comes from the electronic permittivity in r²SCAN, and wasn't made self-consistent. Fitted to the screening in the random-phase approximation on r²SCAN's bands, its inverse range is 1.20 Å⁻¹.", "The search can still miss a lower structure. In 91 settled defects of a random sample, twelve further random starting structures at each charge that they held lowered the least energy at some Fermi level by over 0.1 eV in 11, in r²SCAN's first supercell. The median of those falls was 0.4 eV (17% of the gap), and the largest 1.9 eV. Counting unstable charges too, 27 of 424 states fell by over 0.1 eV. This record's values include no such further random structures.", "To scale any error here, 0.1 eV is 7.4% of this crystal's gap in HSE06. The tests and other runs of ours that the methods' notes cite mostly used earlier builds of the programs."], "on r²SCAN": ["Aligned by the mean electrostatic potential, HSE06's valence-band top lies 0.17 eV below r²SCAN's, and its conduction-band bottom 0.25 eV above r²SCAN's, whose gap is 0.93 eV with the supercell's settings. Unless it is said below, a deep level stays put while those edges move, so its depth changes by that edge's shift.", "With r²SCAN, VASP also relaxed the states that are stable or nearly so in a larger supercell, of 128 atoms whose images lie 16.0 Å apart, and corrected them likewise. That changed their energies by +0.03 eV at +1 and +0.02 eV at 0. In that cell they and the perfect crystal were last relaxed with four k-points in place of one, which by itself changed their energies by up to 0.03 eV. The results include those changes, while the structures are the first cell's. Any other charge takes the change of the nearest one that was repeated. Counting from the valence-band top, the first cell alone gave (+1/0) at 1.29 eV.", "No negative state was found to be stable in the gap (though the crossing (0/−1) lies only 0.41 eV inside the conduction band).", "At a charge of +1, it has 4 As at 2.57 Å, where Ga had 4 As at 2.45 Å. At a charge of 0, with one unpaired electron and 70% of the atoms' spin on one Hf, it has 4 As at 2.57 Å, where Ga had 4 As at 2.45 Å.", "Where Hf has a partly filled d or f shell, its levels are less sure, since r²SCAN misplaces such a shell.", "With the Fermi level at the valence-band top, the formation energy is 6.37 eV at a charge of −2 and 8.44 eV at −3. By these runs those charges are never stable, and in a larger cell the defect may not keep them.", "The chemical potentials rest on energies at 0 K in r²SCAN, by our DFT code, of the elements, the host and any competing phases, each relaxed within its symmetry and searched for lower magnetic states in small cells. Those phases were picked from lists of known and predicted crystals by earlier calculations and learned potentials' estimates, so one may have been missed. Unmeasured cells that seem to be only the host with a little of the guest weren't counted.", "The formation energy depends only on the difference between the two chemical potentials, and other pairs may give the same."], "on HSE06": ["Our DFT code then relaxed the perfect cell and six of the defect's structures in HSE06, on the same lattice. The perfect cell's atoms hardly moved. The valence-band top is the perfect cell's highest level, moved by HSE06's step from its k-point to the true top, and the gap of 1.4 eV is HSE06's by our DFT code.", "At each structure's end our DFT code searched for a lower electronic state, with the net spin free. The atoms were held in that search, so it can miss a state that is lower only once they have moved. For the states that count it found none more than 0.03 eV lower.", "With r²SCAN, VASP also relaxed the states that are stable or nearly so in a larger supercell, of 128 atoms whose images lie 16.0 Å apart, and corrected them likewise. That changed their energies by +0.03 eV at +1 and +0.02 eV at 0. In that cell they and the perfect crystal were last relaxed with four k-points in place of one, which by itself changed their energies by up to 0.03 eV. HSE06 wasn't run in that cell, and its energies at those charges are given the same changes. Any other charge takes the change of the nearest one that was repeated.", "As the Fermi level rises through the gap, the defect's charge goes from +1 to 0. (+1/0) lies 1.30 eV above the valence-band top and 0.06 eV below the conduction-band bottom. No negative state was found to be stable in the gap.", "Counting from the valence-band top, the study from r²SCAN's energies, in the same gap, has (+1/0) at 1.27 eV.", "At a charge of +1, it has 4 As at 2.57 Å, where Ga had 4 As at 2.45 Å. At a charge of 0, with one unpaired electron and 57% of the atoms' spin on one Hf, it has 4 As at 2.57 Å, where Ga had 4 As at 2.45 Å.", "The defect's own relaxation in HSE06 gained 0.00 eV at +1, 0.00 eV at 0, 0.00 eV at −1, 0.01 eV at −2 and 0.01 eV at −3.", "Where Hf has a partly filled d or f shell, its levels are less sure, since its starting structures and spins come from semilocal functionals, and a hybrid too can misplace such a shell."], "on DD-RSH-CAM": ["Our DFT code then relaxed the perfect cell and six of the defect's structures in DD-RSH-CAM, on the same lattice. The perfect cell's atoms hardly moved. The valence-band top is the perfect cell's highest level, moved by DD-RSH-CAM's step from its k-point to the true top, and the gap of 1.6 eV is DD-RSH-CAM's by our DFT code. DD-RSH-CAM's share of exact exchange falls from 100% at short range to 9% at long range, which is the inverse of the crystal's electronic permittivity, and is half way between at 0.4 Å.", "At each structure's end our DFT code searched for a lower electronic state, with the net spin free. The atoms were held in that search, so it can miss a state that is lower only once they have moved. For the states that count it found none more than 0.03 eV lower.", "With r²SCAN, VASP also relaxed the states that are stable or nearly so in a larger supercell, of 128 atoms whose images lie 16.0 Å apart, and corrected them likewise. That changed their energies by +0.03 eV at +1 and +0.02 eV at 0. In that cell they and the perfect crystal were last relaxed with four k-points in place of one, which by itself changed their energies by up to 0.03 eV. DD-RSH-CAM wasn't run in that cell, and its energies at those charges are given the same changes. Any other charge takes the change of the nearest one that was repeated.", "As the Fermi level rises through the gap, the defect's charge goes from +1 to 0. (+1/0) lies 1.33 eV above the valence-band top and 0.24 eV below the conduction-band bottom. No negative state was found to be stable in the gap (though the crossing (0/−1) lies only 0.29 eV inside the conduction band).", "Counting from the valence-band top, the study from r²SCAN's energies, in HSE06's gap of 1.4 eV, has (+1/0) at 1.27 eV. That puts (+1/0) 0.08 eV below HSE06's conduction-band bottom.", "At a charge of +1, it has 4 As at 2.57 Å, where Ga had 4 As at 2.45 Å. At a charge of 0, with one unpaired electron and 55% of the atoms' spin on one Hf, it has 4 As at 2.57 Å, where Ga had 4 As at 2.45 Å.", "The defect's own relaxation in DD-RSH-CAM gained 0.00 eV at +1, 0.00 eV at 0, 0.00 eV at −1, 0.03 eV at −2 and 0.03 eV at −3.", "At a charge of 0 the defect can capture a hole from the valence-band top, which frees 1.33 eV. The atoms then move, by 2.2 amu^½ Å in mass-weighted distance, and give 0.12 eV to phonons, so the emission peaks at 1.21 eV. Of that relaxation, 0.03 eV is the correction for the cell's size, mostly for the ions' polarisation beyond it. The motion and its forces are only those within the cell. By the forces that set off that motion, the phonons' mean energy is 23 meV, and so the Huang–Rhys factor is 5.4. That makes the band 0.13 eV wide at half its height in the cold, and 0.19 eV at 300 K. The two states' parabolas cross 2.9 eV up, which is the classical barrier to capture without light. Any error in DD-RSH-CAM's gap passes into these energies. Stiff modes rule the phonons' mean energy, so the Huang–Rhys factor is a lower bound. This isn't the light of a transition within Hf's own d or f shells, which wasn't calculated. This hybrid's light, as it's calculated here, wasn't checked against measurement.", "Where Hf has a partly filled d or f shell, its levels are less sure, since its starting structures and spins come from semilocal functionals, and a hybrid too can misplace such a shell."]}, "run_times": ["HSE06 single point, with a search for lower states, in our DFT code (54 atoms): 153 s on 8 vCPUs (AMD EPYC).", "HSE06 relaxation, with a search for lower states, in our DFT code (54 atoms): 97 s on 8 vCPUs (AMD EPYC).", "HSE06 band edges of the host in our DFT code (2 atoms): 4 s on 16 vCPUs (AMD EPYC).", "HSE06 relaxation, with a search for lower states, in our DFT code, 6 runs (54 atoms): 12 to 22 s each on one H200.", "DD-RSH-CAM single point, with a search for lower states, in our DFT code (54 atoms): 197 s on 8 vCPUs (AMD EPYC).", "DD-RSH-CAM relaxation, with a search for lower states, in our DFT code (54 atoms): 93 s on 8 vCPUs (AMD EPYC).", "DD-RSH-CAM band edges of the host in our DFT code (2 atoms): 6 s on 16 vCPUs (AMD EPYC).", "DD-RSH-CAM relaxation, with a search for lower states, in our DFT code, 6 runs (54 atoms): 22 to 66 s each on one H200.", "DD-RSH-CAM single point, with a search for lower states, in our DFT code (54 atoms): 26 s on one H200.", "HSE06 single point of a reference in our DFT code, 2 runs (2 to 4 atoms): 21 to 23 s each on 8 vCPUs (AMD EPYC).", "r²SCAN single point, with a search for lower states, in our DFT code, 3 runs (54 atoms): 32 to 111 s each on 8 vCPUs (AMD EPYC).", "r²SCAN single point of a reference in our DFT code, 2 runs (2 to 4 atoms): 4 to 5 s each on 8 vCPUs (AMD EPYC).", "G₀W₀ of the host in our DFT code (2 atoms): 6 s on 16 vCPUs (AMD EPYC).", "G₀W₀ of a doped supercell in our DFT code (54 atoms): 55 s on 16 vCPUs (AMD EPYC)."]}